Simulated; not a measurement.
{"formula": "C2H8Cl3CuN", "space_group": "C2/c", "property": "refractive index and optical absorption", "method": {"name": "r²SCAN+rVV10 by independent particles, moved to HSE06's gap, without excitons, local fields, phonons or spin–orbit coupling", "program": "dft", "known_error": "We have no test on magnets, and in our tests on 54 other crystals with direct gaps over 1.2 eV, it missed the refractive index measured below the gap by 3% on average."}, "notes": ["The onsets share the error of HSE06's gap. In our tests on 44 magnetic insulators of 3d metals, HSE06 missed the measured gap, mostly an edge of absorption, by 0.7 eV on average, and was usually too wide.", "The remaining notes are on the crystal's structure and ground state.", "r²SCAN binds monovalent Cu in halides too weakly against divalent Cu and the metal, by 0.3 to 0.5 eV for each Cu atom in our tests against measurement. So it makes the real CuCl, CuBr and CuI unstable, and halides with less Cu too stable.", "Without a U, the gap in r²SCAN+rVV10 of a compound with moments on an open d shell can be several times too narrow.", "r²SCAN+rVV10 can choose the wrong magnetic order, or give one to a crystal that really has none."], "caution": "Some of these results are doubtful; see the notes after them.", "structure": {"cell": {"a": 17.649, "b": 8.186, "c": 11.769, "beta": 125.47}, "sites": [["N", "8f", 0.1406, 0.0265, 0.2639], ["H", "8f", 0.0829, 0.0232, 0.1619], ["H", "8f", 0.0981, 0.1733, 0.8271], ["H", "8f", 0.1239, 0.1043, 0.3154], ["H", "8f", 0.1634, 0.2244, 0.7608], ["H", "8f", 0.1999, 0.2088, 0.2148], ["H", "8f", 0.2221, 0.3887, 0.6206], ["H", "8f", 0.2204, 0.1346, 0.9309], ["H", "8f", 0.2404, 0.007, 0.2208], ["Cu", "8f", 0.0347, 0.3803, 0.4208], ["C", "8f", 0.1569, 0.1389, 0.8253], ["C", "8f", 0.221, 0.0931, 0.2703], ["Cl", "8f", 0.0477, 0.3495, 0.9835], ["Cl", "8f", 0.075, 0.113, 0.4604], ["Cl", "8f", 0.1195, 0.4196, 0.3328]], "relaxed_in": "r²SCAN+rVV10", "starting_structure": "a calculated one from the Materials Project"}, "values": {"refractive_index_at_long_wavelengths": 1.71, "electronic_permittivity": 2.93, "refractive_index_at_589_nm": 1.76, "refractive_index_at_589_nm_by_polarisation": {"at 62° from c": 1.64, "along b": 1.8, "at 26° from a": 1.83}, "birefringence_at_long_wavelengths": 0.157, "birefringence_at_589_nm": 0.195, "abbe_number": 16, "onset_of_direct_absorption_at_1_per_μm_eV": 3.01, "onset_above_band_gap_eV": 0.13, "onset_of_direct_absorption_at_10_per_μm_eV": 3.13, "direct_absorption_at_589_nm_per_μm": 0, "efficiency_of_an_ideal_solar_cell_0.5_μm_thick_by_direct_absorption_percent": 4.6}, "ground_state": {"method": "r²SCAN+rVV10", "program": "dft", "energy_above_hull_meV_per_atom": 62, "magnetic_order": "antiferromagnetic"}, "notes_on_the_results": {"notes": ["Every transition is moved up by 1.68 eV, which makes the least direct gap 2.88 eV, as in HSE06. That is also its band gap.", "The transition across r²SCAN+rVV10's least direct gap is forbidden or nearly so: its Kane energy 2|p|²/m is under 0.01 eV. The first transition at that point whose mean Kane energy is 1 eV or more lies 2.00 eV higher.", "Some polarisation reaches 1 per μm at 2.97 eV, and at 3.14 eV all of them do, a spread of 0.16 eV. The first polarisation lies perpendicular to the ab plane and the last at 9° from c, 43° apart.", "Up to 10 eV, the mean ε₂, smoothed by 0.1 eV, has peaks of 0.68 at 3.5 eV, 1.7 at 4.7 eV, 0.72 at 5.3 eV and 1.2 at 6.2 eV.", "Sunlight (AM1.5G) offers 2.6 mA/cm² above the band gap of 2.88 eV, of which a film 500 nm thick on a mirror, with no reflection at its front, absorbs 1.9. With only the radiative loss of a perfect absorber with that gap, a film's efficiency would be 4.6%. That is as uncertain as the absorption near the edge.", "The shift exceeds the gap that it corrects, so the strength of the absorption near the edge is uncertain. Where that absorption is strong, the index is uncertain too, even at long wavelengths. In a magnet one shift for all transitions is crude, and those within an ion's own shell, which colour many such crystals, are missing. Local fields would lower the index and the absorption most for light polarised perpendicular to its chains."]}, "run_times": {"this_property": ["HSE06 single point with band energies (120 atoms, 4 k-points, bands at 2 k-points, spin-polarised): 2.0 min on 32 vCPUs (AMD EPYC).", "r²SCAN+rVV10 single point with independent-particle optics (120 atoms, 50 k-points, 315 empty bands, k·p interpolation between the k-points, spin-polarised): 3.1 h on 32 vCPUs (AMD EPYC).", "r²SCAN+rVV10 single point with independent-particle optics (120 atoms, 50 k-points, 1 k-point for the optics, 146 empty bands, spin-polarised): 11 min on 16 vCPUs (AMD EPYC).", "Together these used 103 vCPU-hours."]}}